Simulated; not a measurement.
{"formula": "Ba3Hf2S7", "space_group": "I4/mmm", "property": "Seebeck coefficient against doping and temperature", "of": {"carriers": "holes"}, "method": {"name": "Boltzmann equation at a constant relaxation time, on HSE06's bands with spin–orbit coupling, as our own script fitted them to its levels and r²SCAN's", "program": "The DFT code and BoltzTraP2 26.3.1", "known_error": "In our only tests with gaps over 1 eV in r²SCAN, on three oxides and TiCoSb, whose gaps reach 2.2 eV, it fell short of all 14 measured coefficients, typically by a third. Our checks add no k-points between the lines that a note describes, so a value can occasionally be off by several times what they show, above all where many bands cross near an edge, as in a supercell."}, "notes": ["Each mass is that of one parabolic band with as many holes and the same conductivity or Seebeck coefficient.", "The values without an axis are for grains of all orientations side by side.", "While one sign of carrier conducts, the coefficient depends on how the relaxation time changes with energy, and not on its length. The second set of values has scattering in proportion to the density of states, which in doped crystals missed measurements by more, nearly always falling short, and sometimes had the wrong sign.", "Doping only moves the Fermi level in the static crystal's bands, which is crude at 10²¹ per cm³. Phonon drag and polarons are left out, and whether the crystal can be so doped or so heated isn't calculated."], "caution": "The crystal's structure or ground state is in some doubt; see the notes after the results.", "structure": {"cell": {"a": 4.954, "c": 25.551}, "sites": [["Ba", "2a", 0, 0, 0], ["Ba", "4e", 0, 0, 0.1814], ["Hf", "4e", 0, 0, 0.4002], ["S", "2b", 0, 0, 0.5], ["S", "4e", 0, 0, 0.3024], ["S", "8g", 0, 0.5, 0.0958]], "relaxed_in": "r²SCAN+rVV10", "starting_structure": "a calculated one from the Alexandria database"}, "values": {"net_doping_per_cm3": [1e+18, 1e+19, 1e+20, 1e+21], "seebeck_coefficient_microvolt_per_K": {"300 K": [557, 360, 179, 96], "600 K": [700, 502, 311, 159], "900 K": [769, 574, 378, 198]}, "seebeck_coefficient_with_scattering_by_density_of_states_microvolt_per_K": {"300 K": [491, 294, 107, 22], "600 K": [608, 410, 219, 96], "900 K": [671, 492, 299, 145]}, "seebeck_coefficient_by_axis_microvolt_per_K": {"a": {"300 K": [575, 380, 205, 120], "600 K": [736, 539, 347, 182], "900 K": [796, 601, 404, 215]}, "c": {"300 K": [539, 342, 152, 34], "600 K": [639, 441, 247, 88], "900 K": [698, 500, 304, 126]}}, "conductivity_over_relaxation_time_1e18_per_ohm_m_s": {"300 K": [0.026, 0.26, 2.3, 12], "600 K": [0.016, 0.16, 1.5, 12], "900 K": [0.014, 0.14, 1.3, 12]}, "conductivity_over_relaxation_time_by_axis_1e18_per_ohm_m_s": {"a": {"300 K": [0.019, 0.19, 1.7, 13], "600 K": [0.015, 0.15, 1.5, 14], "900 K": [0.015, 0.15, 1.5, 15]}, "c": {"300 K": [0.041, 0.4, 3.4, 10], "600 K": [0.018, 0.18, 1.6, 8.8], "900 K": [0.011, 0.11, 1.1, 7.3]}}, "undoped_seebeck_coefficient_microvolt_per_K": {"900 K": -658}, "undoped_seebeck_coefficient_with_scattering_by_density_of_states_microvolt_per_K": {"900 K": -855}, "undoped_seebeck_coefficient_by_axis_microvolt_per_K": {"a": {"900 K": -721}, "c": {"900 K": 1060}}, "undoped_conductivity_over_relaxation_time_1e18_per_ohm_m_s": {"900 K": 0.0013}, "undoped_conductivity_over_relaxation_time_by_axis_1e18_per_ohm_m_s": {"a": {"900 K": 0.0019}, "c": {"900 K": 0.00014}}, "undoped_carriers_of_each_sign_per_cm3": {"900 K": 1.3e+16}, "fermi_level_below_the_valence_band_top_eV": {"300 K": [-0.11, -0.04, 0.02, 0.13], "600 K": [-0.29, -0.17, -0.05, 0.1], "900 K": [-0.5, -0.32, -0.14, 0.07]}, "conductivity_mass_in_electron_masses": {"300 K": [1.1, 1.1, 1.2, 2.4], "600 K": [1.8, 1.8, 1.8, 2.3], "900 K": [2.1, 2.1, 2.1, 2.3]}, "seebeck_mass_in_electron_masses": {"300 K": [1.6, 1.6, 1.7, 3.4], "600 K": [2.5, 2.5, 2.6, 3.3], "900 K": [2.9, 2.9, 2.9, 3.1]}, "highest_power_factor_over_relaxation_time_1e10_W_per_m_K2_s": {"300 K": 11, "600 K": 31, "900 K": 48}, "doping_at_that_power_factor_per_cm3": {"300 K": 1e+21, "600 K": 1e+21, "900 K": 1e+21}, "seebeck_coefficient_at_that_power_factor_microvolt_per_K": {"300 K": 96, "600 K": 159, "900 K": 198}, "with_a_coefficient_of_at_least_100_microvolt_per_K": {"highest_power_factor_over_relaxation_time_1e10_W_per_m_K2_s": {"300 K": 9.4}, "doping_at_that_power_factor_per_cm3": {"300 K": 7e+20}, "seebeck_coefficient_at_that_power_factor_microvolt_per_K": {"300 K": 100}}, "gap_of_these_bands_eV": 1.49}, "ground_state": {"method": "r²SCAN+rVV10", "program": "dft", "energy_above_hull_meV_per_atom": 5, "magnetic_order": "none"}, "notes_on_the_results": {"notes": ["The bands are r²SCAN's, corrected by a fit to HSE06's own levels at 36 k-points. Near the edges the fit misses a point that is left out of it by about 3 meV, on average.", "The bands have a gap of 1.49 eV, against a gap of 1.02 eV in r²SCAN with spin–orbit coupling.", "The sums count the calculated bands' states within 1.2 eV of the band edges, with BoltzTraP2's limit on the Fermi function's argument (fd._FD_XMAX) set to 60. For the second set, our script finds the mean squared velocity at each energy in bins of 0.005 meV, on up to eight randomly shifted k-meshes.", "BoltzTraP2 interpolated the bands from 454 k-points that symmetry leaves distinct, and misses further points near the edges by about 1 meV. The crystal's lattice planes lie up to 12.8 Å apart, so each k-point near a band edge was put on a line of 16 across the zone, at right angles to those planes. As a check, the sums were repeated with lines of half as many, and with a Fourier series that is smoother from one line to the next, each time with other random shifts. That changes the given tables of Seebeck coefficients and conductivities by 4% or less, with a coefficient's size taken as at least 86 μV/K and at most 500.", "At 900 K and light doping, the undoped crystal's own electrons and holes shrink the second set's values. Those values then hang on the gap.", "The undoped values hang on the gap, and the coefficient above all on the assumption that electrons and holes have the same relaxation time. At 900 K they hold only for a perfect crystal, since a real one's defects can outnumber so few carriers. At 300 and 600 K so few carriers cross the gap that they aren't given.", "The highest power factor is sought among the dopings of 10¹⁷ to 10²¹ per cm³ that give the coefficient the carriers' own sign, and leave the Fermi level within 0.5 eV of the gap. At 300, 600 and 900 K it is still rising at one of those limits. At 300 K its coefficient is under 100 μV/K in size, so the carriers' own conduction of heat would leave a poor thermoelectric.", "The remaining notes are on the crystal's structure and ground state.", "At its size, the gap in r²SCAN+rVV10 is typically 20 to 40% too narrow, by our tests, and can be under half the real one."]}, "run_times": {"this_property": ["r²SCAN single point, 2 runs (12 atoms): 11 s (49 k-points) and 14 s (128 k-points) on 4 vCPUs (AMD EPYC).", "r²SCAN single point with band energies, 2 runs (12 atoms, 49 k-points): 11 s (bands at 14 k-points) and 22 s (bands at 49 k-points) on 4 vCPUs (AMD EPYC).", "r²SCAN+SOC single point with band energies, 5 runs (12 atoms, 49 k-points): from 9 s (bands at 17 k-points) to 87 s (bands at 100 k-points) on 16 vCPUs, summing to 2.2 min.", "Gaussian-process model of a hybrid's correction to the bands, 3 runs: 1 to 2 s each on 4 vCPUs (AMD EPYC), summing to 4 s.", "HSE06+SOC single point with band energies, 3 runs (12 atoms, 25 k-points, light settings): from 65 s to 1.7 min (both of those: bands at 9 k-points) on 32 vCPUs (Intel Xeon), summing to 3.9 min.", "r²SCAN+SOC single point with band energies, 3 runs (12 atoms, 49 k-points): from 37 s (bands at 102 k-points) to 43 s (bands at 103 k-points) on 16 vCPUs (Intel Xeon), summing to 2.0 min.", "BoltzTraP2, band interpolation and Boltzmann transport, 3 runs (12 atoms, 10 bands): from 12 s (255 irreducible k-points) to 22 s (454 irreducible k-points) on 4 vCPUs (AMD EPYC), summing to 46 s.", "Together these used 3.3 vCPU-hours."]}}